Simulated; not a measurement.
{"formula": "La2Te2S", "space_group": "Ibam", "property": "band gap", "method": {"name": "HSE06, without phonons or spin–orbit coupling, but for the values that name the coupling", "program": "dft", "known_error": "In our tests on 27 semiconductors to which it gave under 1 eV, HSE06 missed the measured gap by 0.2 eV on average."}, "notes": ["The change that spin–orbit coupling makes to the gap is from HSE06 made self-consistent with it.", "In our tests on 16 gaps under 4 eV, HSE06 with the coupling was 0.2 eV narrower than measured on average, and it can be 1 eV narrower in an ionic crystal.", "Coordinates of k are in the reciprocal axes of the conventional cell."], "caution": "The crystal's structure or ground state is in some doubt; see the notes after the results.", "structure": {"cell": {"a": 8.091, "b": 12.441, "c": 6.613}, "sites": [["La", "8j", 0.233, 0.1064, 0], ["Te", "8j", 0.1383, 0.3564, 0], ["S", "4a", 0, 0, 0.25]], "relaxed_in": "r²SCAN+rVV10", "starting_structure": "a calculated one from the Alexandria database"}, "values": {"band_gap_eV": 0.76, "gap_type": "indirect", "valence_top_at": "Γ", "conduction_bottom_at": "zone-boundary point k = (0, 1, 0)", "least_direct_gap_eV": 1.2, "least_direct_gap_at": "zone-boundary point k = (0, 1, 0)", "band_gap_with_spin_orbit_eV": 0.61, "least_direct_gap_with_spin_orbit_eV": 1.07}, "ground_state": {"method": "r²SCAN+rVV10", "program": "dft", "energy_above_hull_meV_per_atom": 70, "band_gap_eV": 0.51, "band_gap_with_spin_orbit_eV": 0.39, "magnetic_order": "none"}, "notes_on_the_results": {"notes": ["The remaining notes are on the crystal's structure and ground state.", "Another structure of this formula, one from Alexandria in space group Cmc2_1, lies 30 meV per atom below the crystal."]}, "run_times": {"this_property": ["HSE06 single point with band energies (10 atoms, 48 k-points, bands at 1 k-point): 21 s on 16 vCPUs (AMD EPYC).", "HSE06 single point (10 atoms, 16 k-points): 11 s on 16 vCPUs (AMD EPYC).", "HSE06+SOC single point (10 atoms, 16 k-points): 53 s on 16 vCPUs (AMD EPYC).", "Together these used 23 vCPU-minutes."]}}